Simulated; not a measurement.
{"fragment": "Al(C2H5)3", "formula": "AlC6H15", "covered_by": "Al*, 24 in the cell, or 17.2 a nm²", "face": "Al₃Ta(110)", "about": "Part of a network of reactions for the thermal atomic layer deposition of Al3Ta on itself. The slab was cut from the crystal at rev-vdW-DF2's lattice (a = 3.846, c = 8.550 Å), and is 8.1 Å thick, with its lowest 57% of atoms held and Al outermost. In rev-vdW-DF2 it had the lowest surface energy of 23 endings of 9 low-index faces that aren't polar, each in its smallest cell, at chemical potentials midway between those of the film's equilibria with its two neighbouring solids. In rev-vdW-DF2's tests of this slab with Cl, CO and an adatom, a finer k-mesh than the energies' moved an energy of adsorption by up to 0.01 eV (0.7%), a wider cell (where the site was the same) by 0.01 eV (0.6%), and more held layers by 0.04 eV (2.3%), where the percentages are of those energies' mean size.", "method": "Plane-wave PAW DFT in our DFT code. rev-vdW-DF2 made the structures and vibrations, from starts that learned potentials proposed, and r²SCAN+rVV10, optB88-vdW and RPBE are single points on those structures. optB88-vdW is close kin to rev-vdW-DF2, so their agreement shows little. RPBE has no dispersion, so it binds large fragments too weakly, to the slab and to each other. A star marks what is adsorbed. Energies are electronic, with no zero-point energy unless they say so. PET-MAD ran with D3 dispersion. The slab is Al66Ta18, with its lowest 48 atoms held, in a cell of 1.40 nm² by 30 Å, with a dipole correction. Its k-mesh is 2×2 shifted for structures and 3×3 for energies, which are extrapolated from a Gaussian smearing of 0.2 eV. Each energy had a search for lower electronic states. rev-vdW-DF2's also tested for a magnet, and the other methods have spin only where it found one. In a bond or a structure the slab's atoms are marked (s) and the layer's (l), and z is from the slab's highest atom under the layer alone. Atoms count as bonded within 1.22 times the sum of their covalent radii plus 0.1 Å, and hollows of different stacking aren't told apart. Wavenumbers are with the slab held still, so by the reduced mass the stretch of a bond to one of its atoms is too low, by up to about half where that atom is much the lighter. The layer is held still too, so the stretch of a heavy atom's bond to one of its light atoms can be several times too low. The layer serves as the surface. Its atoms stay near their places in the lowest arrangement found in which all touch the slab, and none of the slab's moves by over about 1.8 Å. Each energy is taken against that layer alone. Whatever the equation names is added to the whole layer. Whether such a layer would form, or last at a process's temperature, isn't tested here.", "the_layer_alone_in_rev-vdW-DF2": {"copies_by_their_bonds": {"Al to 1 Al": 12, "Al to 5 Al": 6, "Al to 4 Al and 1 Ta": 6}, "contacts_of_bonding_length_between_copies": {"Al–Al": 72}}, "known_errors": ["Against 9 binding energies of H, O and small molecules on Ru, Rh and Ir, derived from measurements, the mean absolute error was 0.33 eV (29% of the mean size) in rev-vdW-DF2, 0.49 (43%) in r²SCAN+rVV10, 0.33 (29%) in optB88-vdW and 0.29 (25%) in RPBE. In rev-vdW-DF2, all of them were too strong. RPBE's error is mostly that of NH₃ and two alkanes, which it binds too weakly or not at all. In rev-vdW-DF2, 7 differences between them of over 0.2 eV (0.61 on average) were 25% off, and 100% had the right sign. So rev-vdW-DF2 missed our pass mark (0.2 eV and 25%, with differences under 50% off and 85% right in sign). Trends between faces are barely tested. No measured case had a halogen, a precursor or a large ligand, or was on Mo or a compound.", "In all 26 whole reactions that were checked against tabulated enthalpies (of metal halides, carbonyls and RuO₄), all four methods put the way from the gaseous precursor to the film too far uphill, by a mean 1.6 to 1.9 eV a molecule (47% to 57% of the mean size). Their spread doesn't show this error, and how it's shared among the steps is unknown.", "That check is of clean faces. Among spectators only two values were checked, water's binding among O on Ru and CO's barrier to burning among O on Rh (with 0.44 of a layer, against the measured 0.5), and the mean absolute error was 0.18 eV (20% of the mean size) in rev-vdW-DF2, 0.33 (37%) in r²SCAN+rVV10, 0.18 (21%) in optB88-vdW and 0.27 (30%) in RPBE. These are too few for a pass.", "A lower arrangement may exist. A fragment that is no step's reactant has seldom had such a start.", "Of 161 random states and tops on covered faces, a search twice as long from another seed found one lower by over 0.1 eV for 29 (18%), by 1.12 eV at most, and only a higher one for 25. It found one for 1 of the 2 that had none.", "In 14 random cases with no spin in the narrower cells, VASP's r²SCAN+rVV10 gave the saddles' heights over their two ends within 0.008 eV of this program's on average (1.0% of their mean size), and 0.04 eV at worst."], "search": "The learned potential PET-MAD relaxed 112 starts, and then 96 changes to the lowest. The starts brought the free molecule down onto the layer, and as that could bond its centre to the surface, 72 more were docked. Another learned potential relaxed the lowest again, with more starts. DFT relaxed 5 of the proposed structures.", "reaction": "Al(C2H5)3(g) → Al(C2H5)3*", "its_energy_eV": {"covered": {"rev-vdW-DF2": -0.96, "r²SCAN+rVV10": -0.94, "optB88-vdW": -1.07, "RPBE": 0.21, "range": "1.28 eV, 161% of their mean size (0.13 eV without RPBE)", "signs": "differ, but only by RPBE's"}, "clean": {"rev-vdW-DF2": -1.42, "r²SCAN+rVV10": -1.61, "optB88-vdW": -1.39, "RPBE": -0.05}}, "rise_from_the_clean_face_eV": {"rev-vdW-DF2": 0.46, "r²SCAN+rVV10": 0.67, "optB88-vdW": 0.32, "RPBE": 0.26, "range": "0.41 eV, 96% of their mean size (0.35 eV without RPBE)", "signs": "agree"}, "in_rev-vdW-DF2": {"bonded": "Al to 2 Al", "bonded_on_the_clean_face": "Al to 2 Al and 1 Ta; C to 1 Al (×2)", "bonds_to_the_slab_Å": {"Al1–Al(l)": [2.87, 3.01]}, "own_bonds_Å": {"Al1–C2": 2.02, "C2–C5": 1.53, "Al1–C9": 2.01, "C9–C12": 1.53, "Al1–C16": 2.0, "C16–C19": 1.53}, "bader_charge_e": -0.2, "bader_charges_e": {"Al1": 2.08, "C2": -0.65, "C5": 0.03, "C9": -0.64, "C12": 0.03, "C16": -0.64, "C19": 0.03}, "work_function_eV": {"the_layer_alone": 4.35, "with_it": 4.41}, "wavenumbers_cm-1": "28 42 52 74 78 86 92 94 102 119 132 151 190 205 215 249 252 315 454 518 528 559 594 614 873 880 897 918 932 935 987 999 1000 1145 1151 1159 1199 1203 1211 1350 1356 1356 1379 1384 1387 1429 1429 1433 1444 1445 1447 2845 2862 2866 2889 2891 2894 2901 2904 2937 2940 2941 2944 2977 2979 2985", "structure_Å": "Al1 0.00 0.00 5.40; C2 -1.94 0.16 5.94; H3 -1.78 -0.09 7.01; H4 -2.60 -0.65 5.57; C5 -2.63 1.52 5.84; H6 -2.86 1.79 4.79; H7 -1.99 2.33 6.23; H8 -3.58 1.56 6.39; C9 0.71 -1.85 5.74; H10 0.49 -2.50 4.87; H11 0.06 -2.24 6.55; C12 2.18 -2.00 6.15; H13 2.86 -1.62 5.37; H14 2.41 -1.43 7.07; H15 2.46 -3.05 6.35; C16 0.98 1.66 5.95; H17 0.66 1.79 7.00; H18 0.53 2.51 5.41; C19 2.51 1.75 5.88; H20 2.87 1.67 4.84; H21 3.00 0.94 6.44; H22 2.90 2.70 6.27; Al(l) 1.16 -0.14 2.78; Al(l) -1.58 -0.13 2.84"}, "doubts": ["Some of these results are doubtful; see the notes after them."], "notes_on_the_results": {"doubts": ["In rev-vdW-DF2 1 of 5 starts of Al(C2H5)3* on the clean face didn't stay as they were. The lowest of those became Al(C2H5)2* + C2H5*, 0.01 eV above the given state, which may be short-lived.", "On PET-MAD 37 of 112 starts of Al(C2H5)3* on the clean face broke up, so it may split as it lands. Its state is only the lowest that stayed whole."]}, "run_times": ["a search for a fragment's layers with the learned potential PET-MAD (114 atoms): 2,377 s on 16 vCPUs (AMD EPYC).", "anneals by molecular dynamics, and relaxations with a learned potential, and not DFT (108 atoms): 143 s on one shared H100.", "relaxations with a learned potential, and not DFT, 2 runs (108 to 130 atoms): 1 to 14 s each on one shared H100.", "rev-vdW-DF2 relaxation of a slab in our DFT code, 6 runs (108 to 130 atoms): 69 to 1,208 s each on 16 vCPUs (AMD EPYC, Intel Xeon).", "rev-vdW-DF2 single point on a slab in our DFT code, with a search for lower electronic states, 4 runs (108 to 130 atoms): 59 to 698 s each on 16 vCPUs (AMD EPYC, Intel Xeon).", "a search for a fragment's poses with the learned potential PET-MAD (130 atoms): 1,701 s on 16 vCPUs (AMD EPYC).", "r²SCAN+rVV10 single point on a slab in our DFT code, with a search for lower electronic states, 2 runs (108 to 130 atoms): 368 to 390 s each on 16 vCPUs (Intel Xeon).", "optB88-vdW single point on a slab in our DFT code, with a search for lower electronic states, 2 runs (108 to 130 atoms): 53 to 148 s each on 16 vCPUs (AMD EPYC, Intel Xeon).", "RPBE single point on a slab in our DFT code, with a search for lower electronic states, 2 runs (108 to 130 atoms): 61 to 207 s each on 16 vCPUs (Intel Xeon).", "rev-vdW-DF2 force constants of an adsorbate by finite differences in our DFT code, 4 runs (130 atoms): 676 to 1,397 s each on 16 vCPUs (AMD EPYC, Intel Xeon)."]}